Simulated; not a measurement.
{"formula": "Ba2WO3F4", "space_group": "Cc", "property": "point defect", "of": {"defect": "O on F's site", "site": ["F", "4a", 0.1886, 0.0834, 0.893]}, "method": {"name": "r²SCAN supercell at one k-point, searched from several starting structures in PBEsol, relaxed in VASP, given its energies by single points in our DFT code, corrected for its size, and set against HSE06's band edges", "program": "VASP 6.6.1 for the supercells' structures, with our DFT code for their energies, our DFT code for the band edges and the permittivity, and pydefect 0.10.1 for the correction", "known_error": "This sort of defect wasn't checked systematically, but donors' levels deeper than 0.1 eV were 0.4 eV from measured ones on average, and anion vacancies' 0.6 eV; formation energies were 0.5 eV off for Schottky and Frenkel pairs, nearly all in halides, and a like calculation of neutral oxygen vacancies was 0.8 eV off. All those tests but the oxygen vacancies' had VASP's energies for the supercells, and not our DFT code's. The cells weren't relaxed again in our DFT code, which would usually change the energies only slightly. A capture's relaxation and emission peak are more sensitive to that."}, "notes": ["The remaining notes are on the crystal's structure and ground state.", "In a wide-gap oxide of Ti, V, Nb, Ta, Mo or W, the gap in r²SCAN is typically 0 to 15% below the measured edge of absorption, by our tests.", "With spin–orbit coupling a gap in r²SCAN is usually too narrow, so it needn't be nearer the real one than the gap without."], "caution": "Some of these results are doubtful; see the notes after them.", "structure": {"cell": {"a": 11.481, "b": 9.438, "c": 7.186, "beta": 126.06}, "sites": [["Ba", "4a", 0, 0.1181, 0], ["Ba", "4a", 0.2076, 0.3246, 0.6716], ["W", "4a", 0.3827, 0.031, 0.5483], ["O", "4a", 0.0583, 0.4077, 0.1783], ["O", "4a", 0.2833, 0.1835, 0.3929], ["O", "4a", 0.3674, 0.0607, 0.7919], ["F", "4a", 0.0022, 0.1507, 0.3785], ["F", "4a", 0.1886, 0.0834, 0.893], ["F", "4a", 0.32, 0.4628, 0.0567], ["F", "4a", 0.4619, 0.1664, 0.1905]], "relaxed_in": "r²SCAN", "starting_structure": "a calculated one from the Materials Project"}, "values": {"host_band_gap_eV": 5.29, "stable_charges": null, "transition_levels": [{"charges": "+2/+1", "above_valence_band_eV": 0.94, "below_conduction_band_eV": 4.35}, {"charges": "+1/0", "above_valence_band_eV": 1.86, "below_conduction_band_eV": 3.44}, {"charges": "0/-1", "above_valence_band_eV": 2.05, "below_conduction_band_eV": 3.24}], "formation_energy_with_fermi_level_at_valence_band_top_eV": {"+2": null, "+1": null, "0": 2.01, "-1": 4.07}, "formation_energy_with_fermi_level_in_mid_gap_eV": 1.42, "growth_for_these_energies": {"favours_the_defect": "most", "chemical_potentials_from_elements_at_0_K_eV": {"O": -1.1, "F": -2.93}, "in_equilibrium_with": ["O₂ gas at 1000 K and 1 bar", "solid BaF₂ from the Materials Project", "solid BaWO₄ from the Materials Project"]}, "opposite_growth": {"chemical_potentials_from_elements_at_0_K_eV": {"O": -3.15, "F": -3.6}, "in_equilibrium_with": ["elemental W", "solid BaF₂ from the Materials Project", "solid BaWO₂F₄ from OQMD"], "adds_to_formation_energy_eV": 1.39}, "unpaired_electrons": {"+2": null, "+1": null, "0": 1, "-1": 0}, "capture_of_a_carrier": {"charge_before": 0, "captures": "electron", "zero_phonon_line_eV": 3.24, "relaxation_energy_eV": 1.78, "mean_phonon_energy_meV": 53, "huang_rhys_factor": 33.5, "classical_barrier_to_nonradiative_capture_eV": 0.3, "emission_peak_if_radiative_eV": 1.46, "emission_width_at_300_K_eV": 0.82}}, "ground_state": {"method": "r²SCAN", "program": "our DFT code", "energy_above_hull_meV_per_atom": 0, "magnetic_order": "none"}, "notes_on_the_results": {"notes": ["Charges from +3 to −1 were calculated, in a supercell of 80 atoms whose images lie 11.5 Å apart. There, at one mean-value k-point, away from Γ, VASP relaxed 17 defect structures with PBEsol, and then, with r²SCAN, the best at each charge that the defect held. A relaxation stops, often at its first step in the second functional, once it is predicted to gain under 4 meV more in the first or 8 meV in the second, and that gain is counted. One that runs out of steps may have up to 50 meV left. The size correction (after Kumagai and Oba) uses a static permittivity of 10.4 to 19.5 by axis. Of three sites it is on the one that is lowest at a charge of −1, by 0.03 and 1.86 eV in PBEsol. Its other charges were started only there, and on another site its levels may differ. Of the four sites that F has, only three were calculated.", "Aligned by the mean electrostatic potential, HSE06's valence-band top lies 0.73 eV below r²SCAN's, and its conduction-band bottom 0.43 eV above r²SCAN's, whose gap is 4.13 eV with the supercell's settings. These values leave out spin–orbit coupling, which narrows the ground state's gap by 0.11 eV. Unless it is said below, a deep level stays put while those edges move, so its depth changes by that edge's shift.", "The formation energies and levels are from single points in our DFT code with r²SCAN, at the same k-point, on the structures that VASP relaxed: the perfect cell's and the defect's at charges of +3, +2, +1, 0 and −1. The elements' energies are our DFT code's too, as the chemical potentials are. The structures, the spins, the orbitals that decide which states count and the relaxation that follows a capture are VASP's. So are r²SCAN's own gap and band edges above, and the energy by which the perfect crystal traps a carrier, which therefore compares only roughly with the energies here.", "At a charge of −1, it has 1 W at 1.86 Å, 1 O at 2.56 Å and 3 Ba at 2.74 to 3.01 Å, where F had 1 W at 2.11 Å, 1 O at 2.56 Å and 3 Ba at 2.71 to 3.01 Å. At a charge of 0, with one unpaired electron and 75% of the atoms' spin on one O, it has 1 W at 2.05 Å, 1 O at 2.30 Å and 3 Ba at 2.84 to 2.99 Å, where F had 1 W at 2.11 Å, 1 O at 2.56 Å and 3 Ba at 2.71 to 3.01 Å. At a charge of +1, it has 1 O at 1.48 Å, 1 W at 2.06 Å and 2 Ba at 2.74 to 2.90 Å, where F had 1 W at 2.11 Å, 1 O at 2.56 Å and 3 Ba at 2.71 to 3.01 Å (of which 1 Ba is now 3.75 Å away), and lies 1.0 Å off the site. At a charge of +2, with one unpaired electron and 81% of the atoms' spin on two O, it has 1 O at 1.36 Å, 1 W at 2.18 Å and 2 Ba at 2.82 to 3.06 Å, where F had 1 W at 2.11 Å, 1 O at 2.56 Å and 3 Ba at 2.71 to 3.01 Å (of which 1 Ba is now 3.91 Å away), and lies 1.2 Å off the site.", "At a charge of 0 the defect can capture an electron from the conduction-band bottom, which frees 3.24 eV. The atoms then move, by 4.8 amu^½ Å in mass-weighted distance, and give 1.78 eV to phonons, so the emission peaks at 1.46 eV. Of that relaxation, 0.48 eV is the correction for the cell's size, mostly for the ions' polarisation beyond it. The motion and its forces are only those within the cell. By the forces that set off that motion, the phonons' mean energy is 53 meV, and so the Huang–Rhys factor is 34. That makes the band 0.72 eV wide at half its height in the cold, and 0.82 eV at 300 K. The two states' parabolas cross 0.30 eV up, which is the classical barrier to capture without light. Any error in HSE06's gap passes into these energies. Stiff modes rule the phonons' mean energy, so the Huang–Rhys factor is a lower bound. The electron is taken from its band's edge, though by this method it first traps itself in this crystal, by 0.74 eV, which would lower the zero-phonon line by as much. In our tests in GaN, this method's emission peaks were 0.15 to 0.9 eV too low.", "F₂ and O₂ are taken as no richer than at 1000 K and 1 bar, and all else is at 0 K. With the Fermi level near enough to the valence-band top, or less than 1.23 eV below the conduction-band bottom, its energy is below zero, so it would form until it had pushed the Fermi level back.", "By this method, the last hole at a charge of +2 is bound hardly more deeply, if at all, than one that traps itself in the perfect crystal, which gains 1.47 eV with its self-interaction avoided. So it may belong or pass to the host, and that charge may not be stable. The charge 0 is stable by only 0.10 eV, which is within this method's error, so it may not be stable at all. Only the nearest neighbours are listed, so longer bonds may be left out. In such a compound of W, HSE06's gap may be too wide as well as too narrow, and the levels' depths err with it. The edges' error also passes into the formation energies of charged states, and of those with a shallow or localised carrier.", "With two or more holes, this defect may have a lower structure than the search found, since the atoms around it can then bond or move in more ways than were tried. So the values that this is likeliest to change aren't given, and the others are for the structures that were found."]}, "run_times": {"this_property": ["Our DFT code, r²SCAN single point (20 atoms, 32 k-points): 19 s on 4 vCPUs (Intel Xeon).", "Our DFT code, HSE06 single point with band energies (20 atoms, 18 k-points, bands at 2 k-points): 53 s on 16 vCPUs (AMD EPYC).", "Our DFT code, r²SCAN single point with band energies (20 atoms, 60 k-points, bands at 4 k-points): 28 s on 4 vCPUs (Intel Xeon).", "Our DFT code, r²SCAN DFPT Γ-point phonons, permittivity and Born charges with their ground state (20 atoms, 32 k-points, further k-points of its own for the field's response): 57 s on 16 vCPUs (AMD EPYC).", "pydefect, finite-size charge corrections, 20 runs: 1 to 3 s each on 4 vCPUs (AMD EPYC), summing to 40 s.", "Our DFT code, r²SCAN single point, 6 runs (80 atoms, 1 k-point): from 31 s (charged cell) to 78 s (spin-polarised) on 4 vCPUs (Intel Xeon), summing to 5.1 min.", "Its runs, timed or not, include those on the perfect crystal, and any on an element, but not those behind its hull of competing phases."]}}